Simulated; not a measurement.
{"formula": "C24H30F8N2O6", "space_group": "P-1", "property": "spin–orbit splittings at the band edges", "method": {"name": "r²SCAN with spin–orbit coupling", "program": "dft", "known_error": "In our tests on 11 semiconductors with no atom heavier than tellurium, r²SCAN's split-off energies were typically 5% under the measured ones (in Carrier and Wei, arXiv:cond-mat/0403409), while its gaps are usually too narrow, and its spin splittings have had only one test against measurement (Sakano et al., arXiv:1205.3005)."}, "notes": ["The bands, and so the gap, were made self-consistent with spin–orbit coupling, with no atom moved.", "The crystal has an inversion, which with time reversal keeps every level twofold, so no band's spins are split.", "Coordinates of k are in the reciprocal axes of the conventional cell.", "The remaining notes are on the crystal's structure and ground state.", "In a crystal of molecules, the gap in r²SCAN+rVV10 was typically 35 to 45% narrower than by G₀W₀ in our tests."], "caution": "The crystal's structure or ground state is in some doubt; see the notes after the results.", "values": {"r²SCAN_gap_without_the_coupling_eV": 4.29, "r²SCAN_gap_with_the_coupling_eV": 4.29, "valence_top_at": "zone-boundary point k = (0.5, 0, −0.5)", "conduction_bottom_at": "near k = (0.09, 0.23, −0.28)", "valence_spin_splitting_meV": 0, "valence_spin_splitting_coefficient_α_eV_Å": 0, "conduction_spin_splitting_meV": 0, "conduction_spin_splitting_coefficient_α_eV_Å": 0}, "structure": {"cell": {"a": 8.779, "b": 9.552, "c": 9.578, "alpha": 117.36, "beta": 104.53, "gamma": 102.81}, "sites": [["C", "2i", 0.0263, 0.3, 0.2829], ["C", "2i", 0.0596, 0.4796, 0.3274], ["C", "2i", 0.1454, 0.0922, 0.2076], ["C", "2i", 0.2183, 0.3545, 0.9354], ["C", "2i", 0.2387, 0.2291, 0.8011], ["C", "2i", 0.2938, 0.0588, 0.1692], ["C", "2i", 0.2823, 0.5184, 0.9699], ["C", "2i", 0.2683, 0.7594, 0.5126], ["C", "2i", 0.3177, 0.2641, 0.7064], ["C", "2i", 0.3617, 0.5557, 0.8767], ["C", "2i", 0.3837, 0.4298, 0.7409], ["C", "2i", 0.4153, 0.8768, 0.6859], ["H", "2i", -0.052, 0.5093, 0.3404], ["H", "2i", 0.0258, -0.0156, 0.104], ["H", "2i", 0.0361, 0.2955, 0.3973], ["H", "2i", 0.1042, 0.7861, 0.8162], ["H", "2i", 0.0792, 0.4913, 0.2237], ["H", "2i", 0.1538, 0.1001, 0.3274], ["H", "2i", 0.1653, 0.3273, 0.0149], ["H", "2i", 0.1678, 0.8104, 0.5096], ["H", "2i", 0.2799, 0.9295, 0.1376], ["H", "2i", 0.2967, 0.0662, 0.0586], ["H", "2i", 0.3103, 0.7532, 0.4118], ["H", "2i", 0.3765, 0.8791, 0.787], ["H", "2i", 0.461, 0.3678, 0.5443], ["H", "2i", 0.4587, 1.0068, 0.7133], ["H", "2i", 0.4928, 0.5804, 0.6672], ["O", "2i", 0.1488, 0.2478, 0.2237], ["O", "2i", 0.2065, 0.5943, 0.4838], ["O", "2i", 0.4487, 0.1813, 0.3166], ["N", "2i", 0.4713, 0.4663, 0.656], ["F", "2i", 0.1838, 0.0672, 0.7621], ["F", "2i", 0.2694, 0.6483, 0.0999], ["F", "2i", 0.3375, 0.1372, 0.5795], ["F", "2i", 0.4239, 0.7188, 0.9189]], "relaxed_in": "r²SCAN+rVV10", "starting_structure": "a measured one from the Crystallography Open Database"}, "ground_state": {"method": "r²SCAN+rVV10", "program": "dft", "energy_above_hull_meV_per_atom": 324, "magnetic_order": "none"}, "notes_on_the_results": {"notes": ["Without the coupling, neither edge is a threefold level that lies clear of the other bands, so no split-off energy is given.", "The remaining notes are on the crystal's structure and ground state.", "The crystal's relaxation moved far from the starting structure.", "Its volume ends 9% smaller than in the measured structure from which it began. The calculation leaves out thermal and zero-point expansion."]}, "run_times": {"this_property": ["r²SCAN single point, 2 runs (70 atoms): 21 s (64 k-points) and 23 s (3×3×3 k-mesh) on 16 vCPUs.", "r²SCAN single point with band energies, 3 runs (70 atoms, 3×3×3 k-mesh): from 17 s (bands at 54 k-points) to 38 s (bands at 107 k-points) on 16 vCPUs, summing to 84 s.", "r²SCAN+SOC single point with band energies (70 atoms, 3×3×3 k-mesh, with a search for the band edges over many further k-points): 62 s on 16 vCPUs (Intel Xeon).", "Together these used 51 vCPU-minutes."]}}